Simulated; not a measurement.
{"formula": "Ag2CdGeTe3Se", "space_group": "Cm", "property": "point defect", "of": {"defect": "Pr on Cd's site"}, "method": {"name": "HSE06 supercell at one k-point, with the atoms held where r²SCAN+rVV10 left them after a search in PBEsol, and corrected for its size, with the 4f electrons of Pr held in the core, as many as Pr³⁺ has", "program": "VASP 6.6.1, with our DFT code for the band gap and the permittivities, and pydefect 0.10.1 for the correction", "known_error": "This sort of defect wasn't checked systematically, but donors' levels deeper than 0.1 eV were 0.3 eV from measured ones on average, and anion vacancies' 0.5 eV; any level at which the 4f shell of Pr gains or loses an electron is missing, and so is any charge that needs one."}, "notes": ["Charges from +1 to −1 were calculated, in a supercell of 48 atoms whose images lie 11.6 Å apart. There, at one mean-value k-point, away from Γ, VASP relaxed twelve defect structures with PBEsol, and then, with r²SCAN+rVV10, the best at each charge that the defect held. A relaxation stops, often at its first step in the second functional, once it is predicted to gain under 4 meV more in the first or 8 meV in the second, and that gain is counted. One that runs out of steps may have up to 50 meV left. The size correction (after Kumagai and Oba) uses a static permittivity of 11.3 to 12.0 by axis, from our DFT code's perturbation theory with r²SCAN. That functional gives this crystal a direct gap of only 0.30 eV, so the permittivity is a rough one, from a coarse k-mesh that avoids the points of high symmetry.", "The 4f electrons of Pr are held in the core, so any band edge, level or trapping that they would bring is left out.", "Only the nearest neighbours are listed, so longer bonds may be left out.", "A shallow level's depth isn't the hybrid's own, since the model takes its mass and permittivity from the study in r²SCAN.", "The remaining notes are on the crystal's structure and ground state.", "The ground state's two gaps alone don't show whether spin–orbit coupling has inverted the bands.", "r²SCAN+rVV10 puts Cu's and Ag's filled d levels too high, so such a compound's gap is typically 0.6 to 1.1 eV too narrow, and can close.", "With spin–orbit coupling a gap in r²SCAN+rVV10 is usually too narrow, unless the bands are inverted, so it needn't be nearer the real one than the gap without."], "values": {"host_band_gap_eV": 0.64, "stable_charges": [1, 0], "transition_levels": [{"charges": "+1/0", "above_valence_band_eV": 0.63, "below_conduction_band_eV": 0.01, "kind": "shallow donor"}]}, "structure": {"cell": {"a": 8.714, "b": 8.848, "c": 7.561, "beta": 124.39}, "sites": [["Ag", "4b", 0, 0.2339, 0], ["Cd", "2a", 0.5094, 0, 0.4776], ["Ge", "2a", 0.0196, 0, 0.4802], ["Te", "2a", 0.6554, 0, 0.2217], ["Te", "4b", 0.1229, 0.234, 0.7317], ["Se", "2a", 0.1312, 0, 0.2537]], "relaxed_in": "r²SCAN+rVV10", "starting_structure": "a calculated one from the Open Quantum Materials Database"}, "ground_state": {"method": "r²SCAN+rVV10", "program": "our DFT code", "energy_above_hull_meV_per_atom": 27, "magnetic_order": "none"}, "notes_on_the_results": {"notes": ["VASP then ran HSE06 on three of the defect's structures and on the perfect cell, with the atoms held. Those are the states that were stable in r²SCAN or might become so, and the hybrid hasn't tested any other charge. The valence-band top is the perfect cell's highest level, moved by r²SCAN's step from its k-point to the true top, and the gap of 0.6 eV is HSE06's by our DFT code. These values leave out spin–orbit coupling, which narrows the ground state's gap by 0.11 eV.", "As the Fermi level rises through the gap, the defect's charge goes from +1 to 0. (+1/0) is shallow: no deeper state of its electron was found, and a hydrogen-like model with a calculated band mass of 0.11 free-electron masses binds it by roughly 0.011 eV. No negative state was found to be stable in the gap (though the crossing (+1/−1) lies only 0.26 eV inside the conduction band).", "Counting from the valence-band top, the study from r²SCAN+rVV10's energies, in the same gap, has (+1/0) shallow, about 0.011 eV from the conduction-band bottom by a hydrogen-like model.", "At a charge of +1, it has 1 Se at 2.83 Å, 3 Te at 3.12 to 3.32 Å and 2 Ag at 3.33 to 3.37 Å, where Cd had 1 Se at 2.72 Å and 3 Te at 2.84 Å, and lies 1.1 Å off the site."]}, "run_times": {"this_property": ["Our DFT code, r²SCAN single point, 2 runs (8 atoms): 9 s (36 k-points) and 26 s (180 k-points) on 4 vCPUs (AMD EPYC).", "Our DFT code, r²SCAN single point with band energies (8 atoms, 100 k-points, bands at 147 k-points): 17 s on 16 vCPUs (AMD EPYC).", "Our DFT code, r²SCAN single point with band energies, 3 runs (8 atoms): from 18 s (75 k-points, bands at 4 k-points) to 22 s (100 k-points, bands at 30 k-points) on 4 vCPUs (AMD EPYC), summing to 59 s.", "Our DFT code, HSE06 single point with band energies, 2 runs (8 atoms, 75 k-points): 2.5 min (bands at 3 k-points) and 5.2 min (bands at 5 k-points) on 16 vCPUs (AMD EPYC).", "Our DFT code, HSE06 single point (8 atoms, 75 k-points): 2.1 min on 16 vCPUs (AMD EPYC).", "Our DFT code, r²SCAN DFPT permittivity and Born charges with their ground state (8 atoms, 32 k-points): 3.3 min on 16 vCPUs (AMD EPYC).", "Our DFT code, r²SCAN DFPT Γ-point phonons with their ground state (8 atoms, 32 k-points): 12 min on 16 vCPUs (AMD EPYC).", "pydefect, finite-size charge corrections, 12 runs: 2 to 3 s each on 4 vCPUs, summing to 28 s.", "Its runs, timed or not, include those on the perfect crystal, and the semilocal search for the defect's structures."]}}